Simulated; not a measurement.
{"formula": "K2CoBr2F2", "space_group": "C2/m", "property": "band gap", "method": {"name": "HSE06, without phonons or spin–orbit coupling", "program": "dft", "known_error": "In our tests on 44 magnetic insulators of 3d metals, HSE06 missed the measured gap, mostly an edge of absorption, by 0.7 eV on average, and was usually too wide."}, "notes": ["Excitations within a partly filled d shell can absorb light far below this gap.", "Coordinates of k are in the reciprocal axes of the conventional cell.", "The remaining notes are on the crystal's structure and ground state.", "r²SCAN+U can choose the wrong magnetic order, or give one to a crystal that really has none."], "caution": "The crystal's structure or ground state is in some doubt; see the notes after the results.", "values": {"band_gap_eV": 4.69, "gap_type": "direct", "valence_top_at": "zone-boundary point k = (0.5, 0.5, 0)", "conduction_bottom_at": "zone-boundary point k = (0.5, 0.5, 0)", "least_direct_gap_eV": 4.69, "sizes_of_the_largest_moments_within_atomic_spheres_μB": {"Co": 2.53}}, "structure": {"cell": {"a": 12.605, "b": 4.002, "c": 7.415, "beta": 121.72}, "sites": [["K", "4i", 0.1874, 0, 0.733], ["Co", "2a", 0, 0, 0], ["Br", "4i", 0.4513, 0, 0.7164], ["F", "4i", 0.1705, 0, 0.0713]], "relaxed_in": "r²SCAN+U (U = 2.3 eV on Co)", "starting_structure": "a calculated one from the Alexandria database"}, "ground_state": {"method": "r²SCAN+U", "program": "dft", "energy_above_hull_meV_per_atom": 39, "band_gap_eV": 3.53, "magnetic_order": "ferromagnetic", "kind_of_order_is_decided_in_this_method": false}, "notes_on_the_results": {"notes": ["Both edges belong to the minority spin.", "The remaining notes are on the crystal's structure and ground state.", "The magnetic order is undecided, since the lowest states are too close to rank with confidence."]}, "run_times": {"this_property": ["HSE06 single point with band energies (7 atoms, 36 k-points, bands at 4 k-points, spin-polarised): 60 s on 16 vCPUs (Intel Xeon)."]}}